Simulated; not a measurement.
{"material": "amorphous Hf₉₂Si₈ oxynitride with 16% N", "nominal_atomic_percent": {"Hf": 32.26, "N": 10.39, "O": 54.55, "Si": 2.81}, "how_its_cells_were_made": "The learned potential PET-MAD-S 1.6 cooled 6 melts of about 97 atoms (starting temperature 4300 to 4500 K) at 94 to 98 K/ps, with its pressure corrected to DFT's, to 45% of their starting temperature, and then to 300 K in a few ps. VASP, in r²SCAN+rVV10 without spin, then relaxed each glass's atoms and volume at 0 K. Springs kept the hot anions from pairing. So fast a quench leaves more disorder than a real glass has, and the composition may really crystallise or unmix.", "cell": "Number 2 of 6. One cell's values scatter about the glass's.", "atoms_in_the_cell": {"Hf": 31, "N": 10, "O": 53, "Si": 3}, "structure": {"method": "A learned potential's quench, last relaxed in r²SCAN+rVV10 by our DFT code.", "cubic_cell_side_angstrom": 10.581, "positions_angstrom": {"Hf": [[4.81, 3.72, 1.03], [4.33, 8.79, 3.14], [8.6, 9.37, 10.34], [10.04, 5.39, 5.7], [2.83, 6.75, 0.43], [1.59, 8.41, 5.14], [8.94, 0.94, 7.33], [0.97, 7.81, 8.16], [6.91, 8.9, 5.7], [2.77, 1.02, 3.04], [0.56, 4.74, 8.67], [8.42, 6.49, 8.25], [1.7, 2.84, 5.38], [3.45, 2.68, 8.84], [6.74, 6.1, 3.61], [3.59, 0.02, 0.24], [9.8, 6.54, 0.8], [0.54, 1.49, 10.49], [6.14, 0.67, 9.04], [1.74, 5.69, 3.17], [9.62, 1.06, 4.4], [4.08, 8.64, 7.9], [4.71, 0.73, 5.92], [4.99, 5.64, 8.74], [8.09, 3.53, 9.79], [7.14, 3.51, 6.54], [4.89, 3.29, 4.07], [0.95, 9.24, 1.88], [4.02, 6.13, 5.75], [1.55, 0.31, 7.58], [7.54, 1.66, 1.75]], "N": [[4.72, 1.83, 10.37], [10.34, 6.36, 7.41], [2.6, 7.38, 6.72], [1.08, 7.13, 1.6], [9.21, 8.39, 1.61], [1.79, 0.59, 1.29], [3.46, 1.89, 4.81], [7.61, 2.27, 8.21], [2.38, 9.57, 3.62], [9.42, 5.07, 9.7]], "O": [[6.02, 2.23, 5.45], [8.69, 2.48, 5.73], [0.2, 1.1, 6.1], [7.29, 7.58, 10.12], [0.55, 4.02, 6.73], [8.29, 0.07, 2.96], [3.1, 5.33, 1.75], [3.16, 8.62, 1.16], [2.23, 9.2, 8.93], [3.99, 4.6, 7.35], [8.0, 10.21, 8.57], [10.34, 4.84, 1.89], [4.4, 0.01, 2.14], [6.07, 2.22, 2.83], [5.88, 4.82, 5.23], [4.87, 9.74, 9.5], [7.95, 8.09, 4.02], [8.59, 5.06, 3.96], [10.46, 0.93, 8.63], [7.19, 0.23, 0.35], [10.36, 10.17, 0.27], [5.22, 7.04, 7.23], [3.8, 4.37, 9.92], [4.89, 1.69, 7.75], [3.98, 7.25, 9.41], [8.33, 10.41, 5.68], [10.33, 9.53, 3.73], [5.54, 4.81, 2.74], [0.92, 1.7, 3.81], [6.88, 4.9, 8.55], [0.53, 9.19, 6.75], [1.51, 6.26, 9.53], [1.37, 3.24, 9.69], [5.56, 5.72, 0.24], [9.24, 2.24, 0.33], [2.39, 0.98, 9.37], [3.15, 10.07, 6.57], [5.52, 7.36, 4.67], [3.07, 7.08, 4.0], [3.59, 2.86, 2.38], [6.86, 3.35, 0.69], [0.48, 6.8, 4.54], [7.85, 7.86, 7.01], [5.34, 9.92, 4.54], [7.81, 6.07, 1.64], [5.84, 7.62, 2.03], [9.78, 7.82, 9.51], [2.31, 2.15, 7.17], [2.91, 4.56, 4.7], [5.75, 9.86, 7.14], [8.27, 5.18, 6.55], [0.38, 4.17, 4.14], [9.05, 2.6, 2.99]], "Si": [[8.84, 9.06, 3.08], [9.63, 4.11, 3.13], [6.59, 6.82, 0.81]]}}, "density": {"method": "The volume that VASP's r²SCAN+rVV10 gave after the learned potential's quench.", "known_error": "It was 4% from the measured density (root mean square) in 45 oxide glasses and dense films.", "g_per_cm3": 9.26}, "thermal_conductivity": {"method": "Calculated by the harmonic theory of Allen and Feldman, in r²SCAN+rVV10 without spin, by our plane-wave PAW DFT code. That relaxed the cell's atoms again at its volume, to 0.003 eV/Å, and found its force constants by perturbation theory, at 500 eV and Γ. They were interpolated to 4×4×4 wavevectors, with the long-ranged forces of the Born charges. A mode's diffusivity sums its couplings to the others by the heat flux, and we gave that sum's delta function a Gaussian's standard deviation of 1.2 meV, which is four spacings of the lower half of the modes. The modes have Bose–Einstein statistics, and the structure is frozen at every temperature. Anharmonicity, the long free paths of sound waves, any electrons' heat and a film's interfaces are left out.", "known_error": "It usually reads low, and it failed its check on films. For about 55 bulk oxide glasses at room temperature, it gave a median 0.8 of the measured value, and 0.65 to 1.1 for eight in ten. About a quarter of those were measured as diffusivities, which we multiplied by our own heat capacities. For 19 oxide and nitride films the median was 0.8 too, but that range was 0.5 to 1.6, and it predicted the changes between one laboratory's films no better than assuming none. In–Zn and In–Ga–Zn oxides read 0.45 to 0.75, and no oxide of Hf or Zr could be checked. Other temperatures are nearly unchecked, and the cold values can be much lower still, as Si₃N₄'s was at 100 K.", "at_300_k_w_per_m_k": 0.807, "along_x_y_and_z_at_300_k_w_per_m_k": [0.746, 0.776, 0.899], "by_temperature_w_per_m_k": {"100 K": 0.401, "150 K": 0.549, "200 K": 0.662, "250 K": 0.746, "300 K": 0.807, "400 K": 0.884, "500 K": 0.928, "600 K": 0.954}}, "dielectric_response": {"method": "Perturbation theory in r²SCAN+rVV10 by our DFT code, on a shifted 2×2×2 mesh, with the ions' part from the harmonic modes at Γ. One soft mode can dominate that part in a cell.", "known_error": "These weren't themselves checked against measurements. In 356 oxide cells both constants were a median 2% above those of a method in VASP, whose static constant erred by about 25% against measured oxides. That one was 1.6 to 1.8 times too high for five of nine films with much La or Zr, and only 0.4 to 0.6 of the four highest measured constants, those of Nb₂O₅, SrTa₂O₆, LaLuO₃ and a bismuth borate.", "electronic_dielectric_constant": 4.71, "static_dielectric_constant": 20.7, "mean_born_charges_e": {"Hf": 4.94, "N": -3.13, "O": -2.5, "Si": 3.58}}, "run_times": ["r²SCAN+rVV10 relaxation, perturbation theory with a field and Allen–Feldman sums in our DFT code (97 atoms): 729 s on 16 vCPUs (AMD EPYC)."]}